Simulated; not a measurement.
{"property": "how strain changes a point defect's energies", "host": "B2 NiAl", "formula": "NiAl", "defect": "Ge on a site of Al", "symbol": "Ge_Al", "method": "Plane-wave PAW DFT, in a supercell of 128 sites with 6×6×6 k-points, Methfessel–Paxton smearing of 0.2 eV and the defect's own symmetry, at 0 K and without vibrations, dispersion or spin–orbit coupling. It started on that site and was rattled and relaxed, and no other site was searched. PBEsol relaxed the atoms to 0.005 eV/Å without strain, and to 0.01 at each strain of the series. r²SCAN and RPBE each moved the atoms again, without strain. Each method has its own lattice and elastic constants, and its cutoff's middle is 390 eV in PBEsol, 570 eV in r²SCAN and 390 eV in RPBE. Each relaxed cell was searched for lower electronic states of that symmetry. A strained one starts from the unstrained structure and magnetic order, so another form may come lower under strain. Dipoles come from the stress less the perfect supercell's, averaged over the defect's own symmetry.", "known_error": "On about 4×4×4 k-points the main method (PBEsol, or RPBE in Fe, Co and Ni) missed 63 measured volumes of solutes and vacancies in elemental metals by just over 25% of their mean size on average, with every clear sign right, which narrowly fails a mark that was set beforehand. It was worst in iron and for both vacancies that were checked, whose contractions came out about twice the measured ones. No compound was checked. The series' departures from straight lines depend on the k-mesh, and are unsure.", "definitions": "Strain and stress are positive in tension. The conventional cell's a lies along x and its b in the plane of x and y, and tensors are listed as xx, yy, zz, yz, xz and xy. The elastic dipole is minus the formation energy's slope in the strain, with the atoms' chemical potentials fixed. The relaxation volume is that energy's slope in the pressure, where 1 Å³ is 6.24 meV/GPa. It's the crystal's change of volume at a fixed number of sites. An atom's listed neighbours are only its nearest, and may leave out bonds that are over about a tenth longer. Under biaxial strain the crystal is a film on the named plane with a free face, and under uniaxial stress a bar along the named direction with free sides, both by linear elasticity.", "notes": [], "host_crystal": {"space_group": "Pm-3m", "a_b_c_Å": {"PBEsol": [2.862, 2.862, 2.862], "r²SCAN": [2.864, 2.864, 2.864], "RPBE": [2.916, 2.916, 2.916]}, "volume_per_atom_Å3": {"PBEsol": 11.72, "r²SCAN": 11.74, "RPBE": 12.4}, "bulk_modulus_GPa": {"PBEsol": 173, "r²SCAN": 176, "RPBE": 149}, "elastic_constants_in_PBEsol_GPa": {"C11": 225, "C12": 147, "C44": 128}}, "structure_in_PBEsol": {"point_group_within_0.04_Å": "m-3m", "in_words": "One Ge has 8 Ni at 2.45 Å, and lies on a site of Al, which in the perfect crystal has 8 neighbours at a mean 2.48 Å.", "nearest_atoms_Å": ["Ge 0.00 0.00 0.00", "Ni -1.42 -1.42 -1.42", "Ni -1.42 -1.42 1.42", "Ni 1.42 -1.42 -1.42", "Ni 1.42 -1.42 1.42", "Ni -1.42 1.42 -1.42", "Ni 1.42 1.42 -1.42", "Ni -1.42 1.42 1.42", "Ni 1.42 1.42 1.42"]}, "Bader_charges_and_volumes_in_PBEsol": "Ge -0.04 e and 13.4 Å³; the perfect host's Al +1.74 e and 6.2 Å³; the perfect host's Ni -1.74 e and 17.2 Å³", "elastic_dipole_eV": {"PBEsol": [0.6, 0.6, 0.6, 0.0, 0.0, 0.0], "r²SCAN": [0.6, 0.6, 0.6, 0.0, 0.0, 0.0], "RPBE": [0.8, 0.8, 0.8, 0.0, 0.0, 0.0]}, "relaxation_volume_Å3": {"PBEsol": 0.5, "r²SCAN": 0.5, "RPBE": 0.8}, "slopes_of_the_formation_energy": {"meV_per_%_of_biaxial_strain": {"(0 0 1)": {"PBEsol": -4, "r²SCAN": -4, "RPBE": -5}}, "meV_per_%_of_strain_under_uniaxial_stress": {"[1 0 0]": {"PBEsol": -1, "r²SCAN": -1, "RPBE": -2}}}, "agreement_of_the_methods": "Each of the defect's volumes and slopes has 3 methods. Of the 1 that aren't close to zero, they agree on every sign, and their range is a median 38% of the largest size.", "series_in_PBEsol": {"hydrostatic_pressure": {"volume_change_%": [-1.5, 0.0, 1.5], "pressure_GPa": [2.68, 0.0, -2.5], "defect": {"change_in_formation_energy_meV": [9, 0, -8], "mean_distance_from_Ge_to_its_8_nearest_Ni_Å": [2.439, 2.452, 2.464]}}, "biaxial_strain_on_(0 0 1)": {"strain_%": [-2.0, -1.0, 0.0, 1.0, 2.0], "stress_GPa": [-3.42, -1.75, 0.0, 1.86, 3.87], "volume_change_per_unit_strain": 0.69, "defect": {"change_in_formation_energy_meV": [4, 1, 0, -6, -14], "mean_distance_from_Ge_to_its_8_nearest_Ni_Å": [2.442, 2.447, 2.452, 2.457, 2.463]}}, "uniaxial_stress_along_[1 0 0]": {"strain_%": [-1.0, 0.0, 1.0], "stress_GPa": [-1.16, 0.0, 1.02], "volume_change_per_unit_strain": 0.21, "defect": {"change_in_formation_energy_meV": [0.0, 0, -2], "mean_distance_from_Ge_to_its_8_nearest_Ni_Å": [2.45, 2.452, 2.454]}}}, "run_times": ["PBEsol relaxation, in the DFT code (128 atoms): 21 s on 32 vCPUs (AMD EPYC).", "PBEsol relaxation and search for lower states of the perfect supercell, in the DFT code (128 atoms): 56 s on 32 vCPUs (AMD EPYC).", "PBEsol relaxation and search for lower states, in the DFT code (128 atoms): 84 s on 32 vCPUs (AMD EPYC).", "PBEsol relaxations and searches for lower states under strain of the perfect supercell, in the DFT code, 3 runs (128 atoms): 116 to 393 s each on 32 vCPUs (AMD EPYC).", "PBEsol relaxations and searches for lower states under strain, in the DFT code, 3 runs (128 atoms): 335 to 565 s each on 32 vCPUs (Intel Xeon).", "r²SCAN relaxation and search for lower states of the perfect supercell, in the DFT code (128 atoms): 123 s on 32 vCPUs (AMD EPYC).", "r²SCAN relaxation and search for lower states, in the DFT code (128 atoms): 228 s on 32 vCPUs (AMD EPYC).", "RPBE relaxation and search for lower states of the perfect supercell, in the DFT code (128 atoms): 76 s on 32 vCPUs (AMD EPYC).", "RPBE relaxation and search for lower states, in the DFT code (128 atoms): 85 s on 32 vCPUs (AMD EPYC)."]}